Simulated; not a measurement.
{"formula": "Li3SbO4", "space_group": "P2/c", "property": "point defect", "of": {"defect": "interstitial Sb"}, "method": {"name": "HSE06 supercell at one k-point, with the atoms held where r²SCAN left them after a search in PBEsol, and corrected for its size", "program": "VASP 6.6.1, with our DFT code for the band gap and the permittivities, and pydefect 0.10.1 for the correction"}, "notes": ["Charges from +5 to −1 were calculated, in a supercell of 96 atoms whose images lie 9.9 Å apart. There, at one mean-value k-point, away from Γ, VASP relaxed 26 defect structures with PBEsol, and then, with r²SCAN, the best at each charge that the defect held. A relaxation stops, often at its first step in the second functional, once it is predicted to gain under 4 meV more in the first or 8 meV in the second, and that gain is counted. One that runs out of steps may have up to 50 meV left. The size correction (after Kumagai and Oba) uses a static permittivity of 11.6 to 14.1 by axis.", "VASP then ran HSE06 on seven of the defect's structures and on the perfect cell, with the atoms held. Those are the states that were stable in r²SCAN or might become so, and the hybrid hasn't tested any other charge. The valence-band top is the perfect cell's highest level, moved by r²SCAN's step from its k-point to the true top, and the gap of 5.1 eV is HSE06's by our DFT code. These values leave out spin–orbit coupling, which hardly changes the ground state's gap.", "The remaining notes are on the crystal's structure and ground state.", "The gap in r²SCAN is typically 20 to 30% too narrow, by our tests."], "caution": "Some of these results are doubtful; see the notes after them.", "values": {"host_band_gap_eV": 5.15, "stable_charges": null, "transition_levels": [{"charges": "+5/+3", "above_valence_band_eV": 2.11, "below_conduction_band_eV": 3.04}, {"charges": "+3/+1", "above_valence_band_eV": 4.18, "below_conduction_band_eV": 0.97}, {"charges": "+1/-1", "above_valence_band_eV": null, "below_conduction_band_eV": null}]}, "structure": {"cell": {"a": 5.113, "b": 6.079, "c": 5.113, "beta": 108.54}, "sites": [["Li", "2e", 0, 0.0709, 0.25], ["Li", "2e", 0, 0.6469, 0.25], ["Li", "2f", 0.5, 0.8891, 0.25], ["Sb", "2f", 0.5, 0.3555, 0.25], ["O", "4g", 0.255, 0.1386, 0.0227], ["O", "4g", 0.2762, 0.3977, 0.5061]], "relaxed_in": "r²SCAN", "starting_structure": "a measured one from the Crystallography Open Database"}, "ground_state": {"method": "r²SCAN", "program": "our DFT code", "energy_above_hull_meV_per_atom": 0, "magnetic_order": "none"}, "notes_on_the_results": {"notes": ["The study in r²SCAN has these doubts. At a charge of −1, but for the move of the conduction-band bottom to HSE06's, electrons are bound hardly more deeply than in the perfect crystal, if at all, and may lie on the host. So that charge isn't counted. Whether a charge more negative than +1 is stable isn't known, since that turns on an energy that this method can't give. The hybrid ran only on its structures, so a level beside a charge of −1 isn't settled here either.", "As the Fermi level rises through the gap, the defect's charge seems to go from +5 to +3, then +1, then −1. (+5/+3) lies 2.11 eV above the valence-band top and 3.04 eV below the conduction-band bottom. It takes more than one electron at once (negative U), and there the charge +4 lies 0.36 eV higher. (+3/+1) lies 4.18 eV above the valence-band top and 0.97 eV below the conduction-band bottom. It takes more than one electron at once (negative U), and there the charge +2 lies 0.19 eV higher. (+1/−1) isn't settled, and came out 4.28 eV above the valence-band top and 0.86 eV below the conduction-band bottom. It takes more than one electron at once (negative U), and there the charge 0 lies 0.23 eV higher.", "Counting from the valence-band top, the study from r²SCAN's energies, in the same gap, has (+5/+3) at 2.10 eV; (+3/+1) at 4.21 eV; (+1/−1) at 4.28 eV. Not all of that study's levels are settled.", "At a charge of +3, it has 5 O at 2.04 to 2.43 Å, and one Li atom has moved 2.8 Å away from it. At a charge of +1, it has 3 O at 1.89 to 2.15 Å, and one Li atom has moved 1.4 Å away from it. At a charge of +5, it has 6 O at 1.96 to 2.08 Å, and one Li atom has moved 2.8 Å away from it. At a charge of −1, it has 3 O at 1.90 to 2.13 Å, and one Li atom has moved 1.9 Å away from it.", "At a charge of 0, HSE06 leaves a force of 0.8 eV/Å, net of any in the perfect cell, on an atom of a localised state that misses being stable by 0.23 eV, so that state might gain up to some tenths of an eV by relaxing.", "At a charge of +5 the correction for the cell's size is 5.5 eV. It takes the charge as a point, and hasn't been tested here at so high a charge, so what rests on that state is less sure than usual.", "Only its likeliest places were calculated, so a lower one may have been missed. At a charge of +3 and +5 it has pushed one Li so far that it may have taken that atom's site, and left that atom as the interstitial. The two may then cost less apart. Only the nearest neighbours are listed, so longer bonds may be left out.", "HSE06 often makes so wide a gap too narrow, by a few tenths of an eV or, in the widest, by over 2 eV, so levels may lie further from one edge or both than is given, and one just inside the true gap may be missed."], "on_the_method": {"known_error": "This sort of defect wasn't checked systematically, but donors' levels deeper than 0.1 eV were 0.3 eV from measured ones on average, and anion vacancies' 0.5 eV."}}, "run_times": {"this_property": ["Our DFT code, r²SCAN single point (16 atoms, 60 k-points): 8 s on 4 vCPUs (Intel Xeon 6975P-C).", "Our DFT code, HSE06 single point with band energies (16 atoms, 45 k-points, bands at 2 k-points): 59 s on 16 vCPUs (Intel Xeon).", "Our DFT code, r²SCAN single point with band energies (16 atoms, 126 k-points, bands at 4 k-points): 13 s on 4 vCPUs (Intel Xeon 6975P-C).", "Our DFT code, r²SCAN DFPT Γ-point phonons, permittivity and Born charges with their ground state (16 atoms, 60 k-points, further k-points of its own for the field's response): 26 s on 16 vCPUs (AMD EPYC).", "pydefect, finite-size charge corrections, 40 runs: 2 to 3 s each on 4 vCPUs (AMD EPYC), summing to 1.7 min.", "Its runs, timed or not, include those on the perfect crystal, and the semilocal search for the defect's structures."]}}